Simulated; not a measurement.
{"material": "amorphous SiO₂/largely crystalline HfO₂ with an oxide layer of 75% Sr and 25% La", "family": "dipole layers between amorphous silica and largely crystalline hafnia", "design": {"dopant": "La", "codopant": "Sr", "share": 75}, "added_cations_1e14_per_cm2": {"La": 1.81, "Sr": 5.44}, "method": "Learned potentials made this structure. NEP89 quenched the two films, and PET-MAD relaxed them, and then, with every mass set to 25 u, melted the middle of the stack at 5000 K, held it at 3200 K for 4.5 ps, cooled it to 1400 K in 9 ps and then to 100 K, and relaxed it. r²SCAN at 500 eV (PAW, Γ point, dipole correction) then relaxed it for up to 12 steps, towards 0.12 eV/Å. Atoms tagged 0 stayed where the potentials put them, and those tagged 2 moved as one body. The undoped stacks' and crystalline oxides' values were calculated beforehand in the DFT code, with the same PAW files. A threshold shift is the vacuum step of a blank, which is the same stack with a layer of HfO₂, less this stack's.", "check_against_measurements": "This method missed its check: for six elements, differences between mean shifts were 0.32 V off, where 0.25 was allowed and predicting no change gives 0.44. That supports a large change's direction, and not its size. The other quantities are unchecked. Measured with Sr alone, in other stacks: the most negative of five caps of unknown dose (Kirsch et al., Applied Physics Letters, 2008), whose shifts were 0.25 to 0.6 V in size (Sivasubramani et al., VLSI Symposium 2007).", "limits": "There is no silicon channel, gate metal or fixed charge, and the layer was put at the interface by hand. The potentials have no explicit long-range electrostatics. PET-MAD's energies favour large dipoles more than r²SCAN's do, so it probably exaggerates differences between layers. The slab's free faces can set its gap. The melt's height is fixed by an assumed volume for each oxide, which the added thickness mostly repeats.", "note": "This is one small glass. Its step scatters from glass to glass by 0.6 to 1.2 V, depending on the layer, so only the mean of many is a prediction. A state's shares are as the DFT code divides it among the atoms, and another division would give other shares.", "zero_of_the_shifts": "The blank only adds HfO₂ to HfO₂, which should shift nothing, yet its vacuum step lies 0.26 ± 0.05 V from that of the stack with no layer, for an unknown cause. So the zero of these shifts is unsure by about that much, and those from the blank were mostly more negative than the measured ones.", "threshold_shift_of_all_cells_V": {"mean": -1.017, "standard_error": 0.077, "cells": 128, "mean_from_the_stack_with_no_layer": -0.752}, "r2SCAN": {"vacuum_step_hafnia_less_silica_eV": -0.406, "slab_gap_eV": 4.153, "highest_filled_state_shares": {"O": 0.95, "Si": 0.0, "Hf": 0.03, "La": 0.0, "Sr": 0.02}, "lowest_empty_state_shares": {"O": 0.66, "Si": 0.15, "Hf": 0.06, "La": 0.06, "Sr": 0.07}, "threshold_shift_V": -1.211, "largest_force_left_eV_per_angstrom": 0.082, "dopants": {"La": {"effective_coordination_number": 4.51, "oxygen_bond_angstrom": 2.364, "share_of_its_oxygens_on_Si": 0.78, "share_of_its_oxygens_on_Hf": 0.22}, "Sr": {"effective_coordination_number": 4.91, "oxygen_bond_angstrom": 2.546, "share_of_its_oxygens_on_Si": 0.54, "share_of_its_oxygens_on_Hf": 0.54}}, "Si_O_Si_bridges": 41, "oxygens_on_one_Si": 14, "O_O_bonds": 0}, "structure_from_the_learned_potentials": {"cell_angstrom": [10.5, 10.5, 29.0], "elements": "O O O O Si O Si O O O O O Si O O Si Si Si O Si Si O O O Si O Si O O Si O O O Si O O O O O Si Si O O Si O O O O O Si Si O O O O O O Si Si O Si O O O Si Si O O Si O O Si O O Hf Hf O O O O O O O O O Hf Hf O Hf O Hf Hf Hf Hf O O Hf O Hf O O O O O O O O Hf Hf O Hf Hf Hf O O O Hf O O O O O O Hf O Hf O O O O O O Hf Hf O O O Hf O O O O Hf Hf La O O Sr O La O O O Sr Sr O Sr O Sr O Sr", "tags": "10110000110111101011100100001110110111110001000101110100000011100101001011211212112221121211122221221211121222221122222121121111121221211112221211111111111111111", "positions_angstrom": [[3.441, 7.934, 10.148], [8.443, 6.073, 7.662], [6.23, 4.25, 11.9], [5.704, 10.303, 11.955], [9.724, 2.888, 8.143], [2.887, 0.908, 7.847], [4.263, 3.494, 6.815], [10.034, 6.24, 5.652], [2.912, 5.092, 12.878], [3.287, 9.816, 15.073], [4.219, 4.968, 6.148], [9.334, 6.376, 10.417], [3.404, 1.834, 9.117], [4.892, 5.566, 10.036], [10.469, 3.023, 14.89], [7.697, 0.242, 5.673], [2.895, 5.596, 14.512], [8.454, 5.959, 6.028], [6.9, 1.665, 10.465], [1.882, 5.712, 11.782], [6.3, 5.518, 10.82], [3.634, 6.554, 8.01], [2.22, 6.694, 5.846], [9.128, 0.415, 11.473], [1.938, 1.7, 6.761], [7.77, 4.581, 5.438], [6.352, 8.117, 5.932], [4.83, 7.526, 5.788], [7.403, 4.932, 9.722], [5.873, 0.409, 10.498], [8.682, 2.949, 11.792], [3.028, 2.708, 6.059], [8.918, 8.867, 8.942], [8.826, 5.457, 9.14], [8.655, 2.882, 6.956], [9.321, 1.932, 9.394], [6.538, 6.914, 11.519], [1.806, 7.345, 12.02], [2.353, 2.117, 10.277], [8.477, 1.703, 10.775], [7.491, 9.409, 8.316], [9.236, 10.458, 5.229], [0.541, 7.594, 7.746], [1.094, 1.809, 14.714], [6.641, 9.567, 5.2], [3.904, 3.24, 8.408], [10.012, 4.357, 8.778], [6.647, 9.74, 9.633], [6.643, 8.289, 7.515], [3.607, 6.39, 9.589], [7.628, 3.819, 12.704], [2.519, 9.779, 11.886], [7.672, 0.173, 7.307], [0.897, 9.017, 9.964], [0.144, 10.117, 7.514], [0.609, 8.67, 5.345], [5.844, 3.1, 6.644], [0.024, 8.908, 8.594], [0.727, 7.261, 6.146], [7.322, 1.73, 5.12], [9.58, 6.082, 12.084], [0.414, 5.131, 12.044], [2.355, 5.56, 10.238], [1.306, 0.767, 5.589], [0.179, 10.134, 5.884], [2.158, 8.54, 10.952], [0.671, 2.4, 7.562], [8.456, 5.205, 12.872], [3.73, 6.478, 6.412], [7.495, 7.1, 5.386], [4.584, 0.916, 9.725], [7.357, 3.101, 6.027], [4.949, 5.515, 20.224], [10.45, 7.111, 18.044], [7.45, 7.178, 23.451], [1.048, 3.663, 19.683], [0.298, 0.471, 14.237], [8.598, 1.928, 23.879], [3.649, 4.358, 15.254], [8.924, 3.679, 22.066], [7.858, 10.307, 18.772], [7.246, 4.911, 18.956], [3.348, 5.424, 23.877], [0.95, 3.675, 21.874], [0.911, 8.927, 23.832], [8.999, 1.676, 18.545], [0.28, 4.479, 16.166], [8.599, 8.926, 23.88], [5.898, 3.61, 19.76], [6.199, 3.68, 21.867], [4.723, 0.109, 16.121], [3.258, 3.047, 17.005], [1.009, 7.114, 19.789], [7.45, 3.678, 23.453], [3.354, 8.931, 23.876], [6.158, 8.929, 23.821], [4.79, 8.93, 22.346], [1.853, 1.912, 16.144], [10.042, 8.928, 22.357], [3.353, 1.928, 23.875], [9.012, 5.306, 16.436], [3.669, 3.678, 22.058], [10.361, 0.266, 18.095], [2.22, 5.331, 19.999], [2.642, 7.642, 18.86], [3.674, 7.178, 22.066], [1.315, 5.778, 14.962], [4.789, 1.93, 22.346], [7.453, 0.176, 23.453], [0.909, 1.929, 23.834], [10.041, 1.929, 22.358], [2.203, 3.676, 23.456], [6.072, 0.304, 19.64], [5.166, 6.916, 18.007], [8.922, 7.181, 22.061], [6.153, 5.429, 23.823], [2.203, 7.178, 23.457], [6.2, 7.176, 21.865], [0.952, 7.181, 21.872], [10.176, 3.754, 18.132], [3.673, 0.181, 22.059], [10.137, 5.452, 20.169], [6.079, 9.922, 14.919], [2.208, 0.177, 23.458], [2.384, 2.482, 18.823], [6.191, 7.161, 19.626], [7.274, 2.142, 19.585], [10.297, 2.096, 20.214], [4.858, 1.898, 20.266], [0.906, 5.432, 23.825], [2.114, 4.763, 17.369], [8.596, 5.431, 23.876], [4.787, 5.427, 22.348], [3.552, 5.868, 18.545], [6.157, 1.931, 23.82], [4.755, 3.978, 18.079], [9.27, 9.043, 16.199], [9.002, 5.667, 18.444], [5.387, 8.921, 20.203], [8.926, 0.178, 22.067], [0.952, 0.177, 21.877], [6.201, 0.177, 21.867], [9.349, 9.005, 18.123], [10.037, 5.431, 22.352], [4.474, 8.82, 13.422], [4.72, 2.07, 15.872], [8.009, 7.461, 18.874], [8.018, 8.721, 11.554], [4.839, 0.134, 18.104], [1.009, 1.101, 11.745], [7.079, 3.068, 13.997], [2.107, 2.15, 13.477], [8.15, 2.143, 16.86], [8.358, 0.643, 15.054], [0.591, 8.418, 14.724], [9.683, 7.503, 12.795], [4.431, 2.904, 13.375], [10.469, 8.828, 20.122], [6.729, 3.961, 16.252], [3.664, 6.985, 14.555], [1.813, 0.185, 19.554]]}, "structure_after_r2SCAN": {"cell_angstrom": [10.5, 10.5, 29.0], "elements": "O O O O Si O Si O O O O O Si O O Si Si Si O Si Si O O O Si O Si O O Si O O O Si O O O O O Si Si O O Si O O O O O Si Si O O O O O O Si Si O Si O O O Si Si O O Si O O Si O O Hf Hf O O O O O O O O O Hf Hf O Hf O Hf Hf Hf Hf O O Hf O Hf O O O O O O O O Hf Hf O Hf Hf Hf O O O Hf O O O O O O Hf O Hf O O O O O O Hf Hf O O O Hf O O O O Hf Hf La O O Sr O La O O O Sr Sr O Sr O Sr O Sr", "tags": "10110000110111101011100100001110110111110001000101110100000011100101001011211212112221121211122221221211121222221122222121121111121221211112221211111111111111111", "positions_angstrom": [[3.467, 7.971, 10.093], [8.443, 6.073, 7.662], [6.295, 4.389, 11.931], [5.758, 10.469, 11.944], [9.724, 2.888, 8.143], [2.887, 0.908, 7.847], [4.263, 3.494, 6.815], [10.034, 6.24, 5.652], [3.054, 5.06, 12.721], [3.488, 9.747, 14.975], [4.219, 4.968, 6.148], [9.44, 6.434, 10.376], [3.401, 1.842, 9.106], [4.919, 5.643, 10.067], [10.76, 3.087, 14.691], [7.697, 0.242, 5.673], [3.146, 5.563, 14.338], [8.454, 5.959, 6.028], [6.93, 1.758, 10.394], [1.956, 5.7, 11.725], [6.318, 5.658, 10.861], [3.634, 6.554, 8.01], [2.22, 6.694, 5.846], [9.089, 0.559, 11.576], [1.938, 1.7, 6.761], [7.77, 4.581, 5.438], [6.352, 8.117, 5.932], [4.83, 7.526, 5.788], [7.421, 5.09, 9.762], [5.915, 0.495, 10.462], [8.747, 3.156, 11.577], [3.028, 2.708, 6.059], [8.919, 8.87, 8.943], [8.861, 5.496, 9.145], [8.655, 2.882, 6.956], [9.349, 1.877, 9.353], [6.504, 7.075, 11.555], [1.896, 7.332, 11.986], [2.336, 2.138, 10.234], [8.501, 1.796, 10.745], [7.491, 9.409, 8.316], [9.236, 10.458, 5.229], [0.541, 7.594, 7.746], [1.338, 1.83, 14.61], [6.641, 9.567, 5.2], [3.904, 3.24, 8.408], [10.012, 4.357, 8.778], [6.671, 9.784, 9.636], [6.643, 8.289, 7.515], [3.624, 6.416, 9.578], [7.745, 3.932, 12.611], [2.579, 9.775, 11.847], [7.672, 0.173, 7.307], [0.903, 9.021, 9.964], [0.144, 10.117, 7.514], [0.609, 8.67, 5.345], [5.844, 3.1, 6.644], [0.024, 8.908, 8.594], [0.727, 7.261, 6.146], [7.322, 1.73, 5.12], [9.695, 6.164, 12.041], [0.482, 5.158, 12.032], [2.359, 5.576, 10.161], [1.306, 0.767, 5.589], [0.179, 10.134, 5.884], [2.197, 8.544, 10.927], [0.671, 2.4, 7.562], [8.533, 5.334, 12.826], [3.73, 6.478, 6.412], [7.495, 7.1, 5.386], [4.608, 0.956, 9.697], [7.357, 3.101, 6.027], [5.271, 5.642, 19.974], [10.771, 7.246, 17.793], [7.814, 7.315, 23.209], [1.387, 3.797, 19.453], [0.5, 0.508, 14.158], [8.962, 2.066, 23.637], [3.845, 4.284, 15.054], [9.288, 3.817, 21.824], [8.17, 10.441, 18.551], [7.563, 5.058, 18.715], [3.712, 5.562, 23.635], [1.314, 3.813, 21.631], [1.275, 9.065, 23.59], [9.346, 1.79, 18.319], [0.574, 4.514, 15.988], [8.963, 9.064, 23.637], [6.231, 3.741, 19.526], [6.563, 3.818, 21.624], [4.941, 0.061, 15.974], [3.576, 3.075, 16.826], [1.341, 7.239, 19.54], [7.814, 3.816, 23.211], [3.718, 9.069, 23.634], [6.522, 9.067, 23.578], [5.154, 9.068, 22.104], [2.096, 1.951, 16.033], [10.406, 9.066, 22.115], [3.717, 2.066, 23.633], [9.329, 5.395, 16.218], [4.033, 3.816, 21.816], [10.69, 0.366, 17.87], [2.568, 5.471, 19.772], [2.952, 7.747, 18.557], [4.038, 7.316, 21.824], [1.595, 5.847, 14.812], [5.153, 2.068, 22.104], [7.817, 0.314, 23.21], [1.273, 2.067, 23.592], [10.405, 2.067, 22.116], [2.567, 3.814, 23.214], [6.394, 0.434, 19.425], [5.488, 7.037, 17.766], [9.286, 7.319, 21.819], [6.517, 5.567, 23.581], [2.567, 7.316, 23.215], [6.564, 7.314, 21.622], [1.316, 7.319, 21.63], [10.473, 3.848, 17.928], [4.037, 0.318, 21.817], [10.478, 5.586, 19.919], [6.277, 9.871, 14.762], [2.572, 0.315, 23.216], [2.724, 2.579, 18.657], [6.512, 7.279, 19.384], [7.594, 2.289, 19.3], [10.643, 2.223, 19.981], [5.203, 2.037, 20.029], [1.27, 5.57, 23.582], [2.408, 4.8, 17.196], [8.96, 5.568, 23.634], [5.151, 5.565, 22.106], [3.877, 5.97, 18.298], [6.521, 2.069, 23.578], [5.082, 4.071, 17.826], [9.479, 9.133, 16.008], [9.322, 5.806, 18.212], [5.728, 9.044, 19.97], [9.29, 0.316, 21.824], [1.316, 0.315, 21.635], [6.565, 0.315, 21.624], [9.643, 9.131, 17.923], [10.401, 5.569, 22.11], [4.678, 8.756, 13.281], [4.965, 2.015, 15.672], [8.328, 7.585, 18.645], [8.1, 8.814, 11.59], [5.095, 0.226, 17.945], [1.065, 1.075, 11.729], [7.305, 3.058, 13.859], [2.34, 2.093, 13.35], [8.531, 2.229, 16.612], [8.559, 0.664, 14.851], [0.854, 8.452, 14.69], [9.812, 7.598, 12.721], [4.662, 2.77, 13.248], [10.809, 8.951, 19.888], [7.095, 4.028, 16.086], [4.021, 6.883, 14.387], [2.159, 0.29, 19.316]]}, "run_times": ["melt and quench of 2 cells with the learned potential PET-MAD, 64 runs (161 atoms): 2,054 to 5,359 s each on 4 vCPUs (AMD EPYC, Intel Xeon).", "r²SCAN relaxation, 128 runs (161 atoms): 134 to 1,491 s each on 16 vCPUs (AMD EPYC, Intel Xeon).", "HSE06 single point, 4 runs (161 atoms): 350 to 534 s each on 16 vCPUs (AMD EPYC)."]}